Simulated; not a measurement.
{"formula": "TiOCl", "space_group": "Pmmn", "property": "relaxed structure and ground state", "method": {"name": "B3LYP", "program": "dft", "in_general": "The crystal is relaxed with density functional theory in a plane-wave PAW code, using B3LYP, a hybrid functional that was fitted to molecules, with a fifth of exact exchange, with spin. DFT starts from a learned potential's guess (PET-MAD or PET-OMat) where that lies near the starting structure, and from the starting structure too where the guess goes far. A few collinear magnetic orders are tried wherever a moment survives, and the relaxation keeps the starting symmetry unless such an order lowers it. All this is at 0 K, for perfectly ordered crystals, without zero-point energy, spin–orbit coupling, a Hubbard U or long-range dispersion forces. Here r²SCAN relaxes each crystal first and searches its magnetic orders. B3LYP then relaxes it again on a coarser k-mesh, and its energy is corrected to the usual mesh by the change that r²SCAN shows between the two. In HSE06, where we tested it, that leaves an error of about 2 meV per atom in an insulator, and up to 20 in a metal. Where both functionals give a crystal no moments and a gap of over 0.15 eV, and r²SCAN shows that the coarser mesh displaces its structure, that is corrected in the same way."}, "caution": "Some of these results are doubtful; see the notes after them.", "structure": {"origin_choice": 2, "cell": {"a": 3.46, "b": 3.787, "c": 12.095}, "sites": [["Ti", "2a", 0.25, 0.25, 0.0797], ["O", "2b", 0.25, 0.75, 0.0361], ["Cl", "2b", 0.25, 0.75, 0.7788]], "relaxed_in": "B3LYP", "starting_structure": "a measured one from the Crystallography Open Database", "before_relaxation": {"space_group": "Pmmn", "origin_choice": 2, "cell": {"a": 3.361, "b": 3.786, "c": 8.045}, "sites": [["Ti", "2a", 0.25, 0.25, 0.1193], ["O", "2b", 0.25, 0.75, 0.0554], ["Cl", "2b", 0.25, 0.75, 0.668]]}}, "values": {"volume_Å3_per_atom": 26.41, "density_g_per_cm3": 2.08, "band_gap_eV": 2.56, "least_direct_gap_eV": 2.62, "magnetic_order": "antiferromagnetic", "net_spin_moment_μB_per_formula_unit": 0.0, "largest_atomic_spin_moment_μB": 0.69}, "measured": ["The calculation began from the structure of COD 1534961 (Zhurnal Neorganicheskoi Khimii 35, 1945, 1990)."], "notes_on_the_results": {"notes": ["Relaxed TiOCl: space group Pmmn, 6 atoms in the primitive cell, 26.41 Å³ per atom, 2.08 g/cm³", "Neighbours: Ti has 4 O (2 at 1.97 and 2 at 2.23 Å, the nearest two 149° apart) and 2 Cl at 2.43 Å [TiO₄Cl₂ octahedron, uneven bonds, angles 80 to 102°]. O has 4 Ti (2 at 1.97 and 2 at 2.23 Å, the nearest two 149° apart). Cl has 2 Ti at 2.43 Å (91° apart). The shortest Ti–Ti distance is 3.21 Å.", "The strongest bonds, judged by their lengths, form layers, and the shortest contact between those is Cl–Cl at 7.22 Å.", "DFT ends in this structure both from the starting structure and from a learned potential's guess. Those two relaxations were in r²SCAN, from whose result B3LYP went on.", "Formation energy: −2.728 eV per atom, from hcp Ti (space group P6_3/mmc), O₂ molecules and Cl₂ molecules.", "Magnetism: undecided, since B3LYP can't rank its best parallel and opposed orders. The results here are for the one that is antiferromagnetic, with no net moment. Spins are opposed in half of the Ti–Ti pairs at 3.21 Å and in all at 3.46 Å. The spins form alternating (102) layers, 3.0 Å apart. The pairs that O bridges at over 140° are Ti–O–Ti at 3.79 Å (149°), all parallel. The moments within atomic spheres, whose radii are about 0.4 of each atom's shortest bond and so grow with it, are Ti ±0.69 μB. r²SCAN searched the magnetic orders from 14 collinear starts, and its best with opposed spins was then relaxed in B3LYP, as were parallel spins. In B3LYP it lies 11.4 meV per Ti below them, give or take 12 on these k-meshes, which is too little to rank them. The order that can't be ranked against this one has a net moment. So that difference isn't given as the energy between orders. In r²SCAN itself, the best order with opposed spins lies 23 meV per Ti below parallel spins. The parallel state has little or no gap there.", "This order strains the crystal by up to 0.7% and shifts atoms by up to 0.04 Å, which is averaged out in the structure above.", "r²SCAN had relaxed the crystal to 17.64 Å³ per atom.", "Band gap (B3LYP): 2.56 eV, indirect. The least direct gap is 2.62 eV. That is in the zone of the magnetic cell, which is twice as large as the crystal's primitive cell and folds its bands. On this structure r²SCAN's gap is 0.38 eV, and its least direct gap is 0.43 eV."], "on_the_method": {"caveats": ["Its layers, chains or molecules are all but unbound in this functional, so its volume probably depends on where the relaxation stopped."]}}, "run_times": {"this_calculation": ["r²SCAN single point, 40 runs: from 4 s (6 atoms, 168 k-points, light settings) to 29 s (6 atoms, 540 k-points, spin-polarised) on 4 vCPUs, summing to 7.8 min.", "r²SCAN single point, 3 runs (spin-polarised): from 7 s (12 atoms, 120 k-points) to 23 s (24 atoms, 54 k-points, light settings) on 16 vCPUs, summing to 52 s.", "r²SCAN relaxation, 13 runs (spin-polarised): from 6 s (6 atoms, 336 k-points, 6 steps) to 1.9 min (12 atoms, 440 k-points, 14 steps) on 16 vCPUs, summing to 5.7 min.", "r²SCAN relaxation (6 atoms, 144 k-points, spin-polarised, 5 steps): 22 s on 4 vCPUs (Intel Xeon).", "B3LYP single point, 3 runs (spin-polarised): from 13 s (6 atoms, 108 k-points) to 26 s (12 atoms, 54 k-points) on 16 vCPUs (AMD EPYC), summing to 57 s.", "PBEsol+U single point, 4 runs (spin-polarised): from 6 s (6 atoms, 24 k-points) to 8 s (12 atoms, 18 k-points) on 4 vCPUs (Intel Xeon), summing to 29 s.", "PBEsol+U search for the lowest filling of the orbitals, 2 runs (spin-polarised, light settings): 19 s (6 atoms, 24 k-points) and 51 s (12 atoms, 18 k-points) on 4 vCPUs (Intel Xeon).", "B3LYP single point, 2 runs (spin-polarised): 57 s (6 atoms, 108 k-points) and 80 s (12 atoms, 54 k-points) on 16 vCPUs (AMD EPYC).", "B3LYP relaxation, 4 runs (spin-polarised): from 11 s (6 atoms, 50 k-points, 2 steps) to 7.5 min (12 atoms, 54 k-points, 19 steps) on 16 vCPUs, summing to 12 min.", "r²SCAN single point with band energies, 2 runs (12 atoms, 120 k-points, spin-polarised): 11 s (bands at 29 k-points) and 14 s (bands at 129 k-points) on 16 vCPUs (AMD EPYC).", "B3LYP single point with band energies (12 atoms, 30 k-points, bands at 1 k-point, spin-polarised): 25 s on 16 vCPUs (AMD EPYC).", "Together these used 6.6 vCPU-hours."]}}